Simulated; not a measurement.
{"formula": "Hf(CN2)2", "space_group": "Pbcn", "property": "Seebeck coefficient against doping and temperature", "of": {"carriers": "holes"}, "method": {"name": "Boltzmann equation at a constant relaxation time, on r²SCAN's bands with spin–orbit coupling", "program": "The DFT code and BoltzTraP2 26.3.1", "known_error": "In our only tests with gaps over 1 eV in r²SCAN, on three oxides and TiCoSb, whose gaps reach 2.2 eV, it fell short of all 14 measured coefficients, typically by a third. Our checks add no k-points between the lines that a note describes, so a value can occasionally be off by several times what they show, above all where many bands cross near an edge, as in a supercell."}, "notes": ["Each mass is that of one parabolic band with as many holes and the same conductivity or Seebeck coefficient.", "The values without an axis are for grains of all orientations side by side.", "While one sign of carrier conducts, the coefficient depends on how the relaxation time changes with energy, and not on its length. The second set of values has scattering in proportion to the density of states, which in doped crystals missed measurements by more, nearly always falling short, and sometimes had the wrong sign.", "The highest power factor is sought among the dopings of 10¹⁷ to 10²¹ per cm³ that give the coefficient the carriers' own sign, and leave the Fermi level within 0.5 eV of the gap.", "Doping only moves the Fermi level in the static crystal's bands, which is crude at 10²¹ per cm³. Phonon drag and polarons are left out, and whether the crystal can be so doped or so heated isn't calculated.", "The remaining notes are on the crystal's structure and ground state.", "The gap in r²SCAN is typically 20 to 30% too narrow, by our tests."], "values": {"net_doping_per_cm3": [1e+18, 1e+19, 1e+20, 1e+21], "seebeck_coefficient_microvolt_per_K": {"300 K": [566, 370, 186, 66], "600 K": [671, 473, 280, 115], "900 K": [726, 528, 332, 148]}, "seebeck_coefficient_with_scattering_by_density_of_states_microvolt_per_K": {"300 K": [507, 311, 129, 21], "600 K": [599, 401, 208, 51], "900 K": [655, 457, 261, 83]}, "seebeck_coefficient_by_axis_microvolt_per_K": {"a": {"300 K": [567, 370, 186, 64], "600 K": [669, 471, 278, 110], "900 K": [723, 524, 328, 144]}, "b": {"300 K": [null, null, 189, 73], "600 K": [678, 481, 288, 124], "900 K": [734, 536, 339, 155]}, "c": {"300 K": [545, 348, 162, 53], "600 K": [643, 445, 253, 106], "900 K": [718, 520, 326, 163]}}, "conductivity_over_relaxation_time_1e18_per_ohm_m_s": {"300 K": [0.022, 0.22, 2.1, 17], "600 K": [0.019, 0.19, 1.8, 15], "900 K": [0.015, 0.15, 1.5, 13]}, "conductivity_over_relaxation_time_by_axis_1e18_per_ohm_m_s": {"a": {"300 K": [0.042, 0.42, 4.1, 33], "600 K": [0.036, 0.36, 3.5, 29], "900 K": [0.029, 0.29, 2.8, 24]}, "b": {"300 K": [null, null, 2.0, 17], "600 K": [0.018, 0.18, 1.8, 16], "900 K": [0.015, 0.15, 1.5, 13]}, "c": {"300 K": [0.004, 0.04, 0.36, 1.9], "600 K": [0.0028, 0.028, 0.26, 1.8], "900 K": [0.0021, 0.021, 0.2, 1.6]}}, "fermi_level_below_the_valence_band_top_eV": {"300 K": [-0.1, -0.04, 0.03, 0.17], "600 K": [-0.27, -0.15, -0.03, 0.14], "900 K": [-0.47, -0.29, -0.11, 0.11]}, "conductivity_mass_in_electron_masses": {"300 K": [1.3, 1.3, 1.3, 1.6], "600 K": [1.5, 1.5, 1.5, 1.8], "900 K": [1.8, 1.8, 1.9, 2.2]}, "seebeck_mass_in_electron_masses": {"300 K": [1.8, 1.8, 1.8, 2.3], "600 K": [2.0, 2.0, 2.0, 2.1], "900 K": [2.0, 2.0, 2.0, 2.0]}, "highest_power_factor_over_relaxation_time_1e10_W_per_m_K2_s": {"300 K": null, "600 K": 22, "900 K": 29}, "doping_at_that_power_factor_per_cm3": {"300 K": null, "600 K": 6e+20, "900 K": 7e+20}, "seebeck_coefficient_at_that_power_factor_microvolt_per_K": {"300 K": null, "600 K": 149, "900 K": 174}, "gap_of_these_bands_eV": 3.11}, "structure": {"cell": {"a": 9.234, "b": 8.236, "c": 5.945}, "sites": [["Hf", "4c", 0, 0.1135, 0.25], ["C", "8d", 0.2353, 0.1449, 0.6118], ["N", "8d", 0.1208, 0.0744, 0.5607], ["N", "8d", 0.1546, 0.2872, 0.1579]], "relaxed_in": "r²SCAN", "starting_structure": "a calculated one from the Open Quantum Materials Database"}, "ground_state": {"method": "r²SCAN", "program": "dft", "energy_above_hull_meV_per_atom": 25, "magnetic_order": "none"}, "notes_on_the_results": {"notes": ["The bands have a gap of 3.11 eV, against a gap of 3.11 eV without spin–orbit coupling.", "Within 0.3 eV of their top, the valence bands have maxima at Γ (one valley) and at the zone-boundary point k = (0, 0, 0.5) (one valley, 0.12 eV lower). Here k is in the reciprocal axes of the conventional cell. Valleys with a barrier of under 15 meV between them count as one. Where two bands cross, the interpolation can make the crossing look like a valley.", "The sums count the calculated bands' states within 1.2 eV of the band edges, with BoltzTraP2's limit on the Fermi function's argument (fd._FD_XMAX) set to 60. For the second set, our script finds the mean squared velocity at each energy in bins of 0.005 meV, on up to eight randomly shifted k-meshes.", "BoltzTraP2 interpolated the bands from 409 k-points that symmetry leaves distinct, and misses further points near the edges by about 1 meV. The crystal's lattice planes lie up to 9.2 Å apart, so each k-point near a band edge was put on a line of 12 across the zone, at right angles to those planes. As a check, the sums were repeated with lines of half as many, and with a Fourier series that is smoother from one line to the next, each time with other random shifts. That changes the given tables of Seebeck coefficients and conductivities by 4% or less, with a coefficient's size taken as at least 86 μV/K and at most 500. Any that it changes by over 5%, or doesn't give, is null, as is an axis's coefficient wherever its conductivity is. So is any mass or power factor that rests on one, or itself changes by over 10%, or whose best doping isn't settled."]}, "run_times": {"this_property": ["r²SCAN+SOC single point with band energies, 3 runs (28 atoms, 24 k-points): from 32 s (bands at 24 k-points) to 89 s (bands at 76 k-points) on 16 vCPUs (AMD EPYC), summing to 2.6 min.", "r²SCAN+SOC single point with band energies, 2 runs (28 atoms, 24 k-points): 3.4 min (bands at 151 k-points) and 4.1 min (bands at 152 k-points) on 16 vCPUs (Intel Xeon).", "BoltzTraP2, band interpolation and Boltzmann transport, 3 runs (28 atoms, 18 bands): from 13 s (278 irreducible k-points) to 19 s (409 irreducible k-points) on 4 vCPUs (AMD EPYC), summing to 45 s.", "BoltzTraP2, band interpolation and search for valleys (28 atoms, 18 bands, 112 irreducible k-points): 2 s on 4 vCPUs (AMD EPYC).", "Together these used 2.7 vCPU-hours."]}}